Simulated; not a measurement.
{"material": "amorphous Ge₆₃Nb₂₉Ti₈ oxide", "nominal_atomic_percent": {"Ge": 20.03, "Nb": 9.22, "O": 68.2, "Ti": 2.54}, "how_its_cells_were_made": "The learned potential PET-MAD-S 1.6 cooled 6 melts of about 100 atoms (starting temperature 3100 to 4200 K) at 67 to 91 K/ps, with its pressure corrected to DFT's, to 45% of their starting temperature, and then to 300 K in a few ps. VASP, in r²SCAN+rVV10 without spin, then relaxed each glass's atoms and volume at 0 K. Springs kept the hot anions from pairing. So fast a quench leaves more disorder than a real glass has, and the composition may really crystallise or unmix.", "cell": "Number 5 of 6. One cell's values scatter about the glass's.", "atoms_in_the_cell": {"Ge": 20, "Nb": 10, "O": 69, "Ti": 2}, "structure": {"method": "A learned potential's quench, last relaxed in r²SCAN+rVV10 by our DFT code.", "cubic_cell_side_angstrom": 11.897, "positions_angstrom": {"Ge": [[10.39, 10.09, 8.8], [3.01, 8.76, 9.58], [3.72, 3.17, 2.12], [3.42, 7.86, 4.86], [2.21, 6.2, 2.25], [0.77, 6.95, 5.57], [7.14, 2.04, 5.42], [6.06, 8.48, 1.68], [5.34, 11.4, 0.91], [7.33, 1.34, 11.71], [1.87, 0.94, 3.81], [6.89, 3.08, 2.32], [8.42, 5.87, 9.01], [5.74, 9.27, 8.1], [0.72, 10.86, 10.65], [10.95, 5.17, 7.52], [10.93, 8.38, 0.4], [4.06, 6.86, 11.87], [7.57, 2.98, 9.33], [4.88, 0.97, 3.97]], "Nb": [[5.95, 6.29, 6.52], [0.19, 10.7, 2.1], [1.52, 3.63, 5.88], [8.02, 8.63, 10.68], [10.64, 6.68, 2.92], [4.83, 3.49, 10.91], [2.66, 0.74, 0.54], [8.21, 10.98, 6.91], [0.16, 7.0, 9.36], [8.82, 5.02, 4.52]], "O": [[7.08, 5.94, 5.24], [6.72, 1.82, 3.63], [2.03, 11.2, 1.54], [2.03, 7.34, 9.26], [4.21, 2.65, 3.72], [0.19, 6.55, 7.16], [9.89, 5.14, 6.13], [4.74, 0.69, 2.07], [9.01, 6.83, 3.91], [6.44, 10.82, 7.7], [4.35, 9.3, 4.82], [5.28, 7.0, 1.23], [11.25, 8.92, 2.12], [6.1, 8.32, 6.66], [9.78, 9.19, 11.22], [8.29, 6.8, 10.51], [11.23, 11.31, 9.72], [6.61, 4.04, 10.38], [4.06, 11.69, 11.61], [4.01, 9.17, 8.21], [3.37, 2.69, 0.34], [10.08, 10.83, 7.23], [8.83, 4.15, 8.91], [4.08, 8.29, 10.88], [4.3, 6.55, 5.6], [0.51, 6.14, 2.33], [6.96, 6.25, 8.18], [7.33, 8.74, 0.5], [0.08, 3.73, 7.0], [8.11, 0.73, 6.07], [6.61, 8.6, 3.32], [5.71, 1.81, 11.28], [7.74, 4.39, 3.02], [4.32, 5.31, 11.1], [4.23, 3.02, 9.25], [11.5, 7.54, 4.48], [10.38, 4.84, 3.43], [2.06, 10.2, 9.74], [6.61, 2.37, 8.03], [3.01, 3.05, 6.77], [2.91, 7.46, 3.24], [11.46, 8.73, 8.78], [7.92, 9.86, 5.55], [6.43, 8.77, 9.63], [5.9, 11.38, 4.29], [10.97, 11.8, 1.44], [7.92, 2.29, 1.15], [9.97, 7.05, 1.19], [2.0, 8.14, 5.84], [5.27, 4.52, 7.02], [2.46, 6.78, 0.63], [8.66, 9.79, 9.03], [5.42, 3.6, 1.5], [1.53, 5.37, 5.12], [2.93, 4.65, 2.52], [1.33, 0.55, 11.15], [0.38, 9.78, 0.1], [11.75, 7.27, 11.15], [0.66, 11.58, 3.75], [1.12, 2.27, 4.69], [9.9, 6.52, 8.37], [5.43, 1.76, 5.83], [6.99, 11.57, 0.31], [8.27, 1.64, 10.26], [8.06, 3.44, 5.55], [4.97, 9.82, 1.49], [2.19, 1.79, 2.25], [11.77, 5.15, 9.17], [3.31, 0.28, 4.51]], "Ti": [[6.12, 9.66, 4.72], [4.84, 2.89, 7.41]]}}, "density": {"method": "The volume that VASP's r²SCAN+rVV10 gave after the learned potential's quench.", "known_error": "It was 4% from the measured density (root mean square) in 45 oxide glasses and dense films.", "caution": "Some of these results are doubtful; see the notes after them.", "g_per_cm3": 3.53, "notes_on_the_results": {"caution": ["In this cell, 8.1% of the volume lies over 2.2 Å from any atom, where another cell of this glass has 1%. Such holes can put the density, the conductivity and the dielectric constants far under a dense film's."]}}, "thermal_conductivity": {"method": "Calculated by the harmonic theory of Allen and Feldman, in r²SCAN+rVV10 without spin, by our plane-wave PAW DFT code. That relaxed the cell's atoms again at its volume, to 0.003 eV/Å, and found its force constants by perturbation theory, at 500 eV and Γ. They were interpolated to 4×4×4 wavevectors, with the long-ranged forces of the Born charges. A mode's diffusivity sums its couplings to the others by the heat flux, and we gave that sum's delta function a Gaussian's standard deviation of 1.1 meV, which is four spacings of the lower half of the modes. The modes have Bose–Einstein statistics, and the structure is frozen at every temperature. Anharmonicity, the long free paths of sound waves, any electrons' heat and a film's interfaces are left out.", "known_error": "It usually reads low, and it failed its check on films. For about 55 bulk oxide glasses at room temperature, it gave a median 0.8 of the measured value, and 0.65 to 1.1 for eight in ten. About a quarter of those were measured as diffusivities, which we multiplied by our own heat capacities. For 19 oxide and nitride films the median was 0.8 too, but that range was 0.5 to 1.6, and it predicted the changes between one laboratory's films no better than assuming none. In–Zn and In–Ga–Zn oxides read 0.45 to 0.75, and no oxide of Hf or Zr could be checked. Other temperatures are nearly unchecked, and the cold values can be much lower still, as Si₃N₄'s was at 100 K.", "cautions": ["Some of these results are doubtful; see the notes after them."], "at_300_k_w_per_m_k": 0.525, "along_x_y_and_z_at_300_k_w_per_m_k": [0.563, 0.461, 0.551], "by_temperature_w_per_m_k": {"100 K": 0.308, "150 K": 0.396, "200 K": 0.453, "250 K": 0.494, "300 K": 0.525, "400 K": 0.566, "500 K": 0.591, "600 K": 0.607}, "notes_on_the_results": {"cautions": ["In this cell, some interpolated modes away from Γ are imaginary, and are left out."]}}, "dielectric_response": {"method": "Perturbation theory in r²SCAN+rVV10 by our DFT code, on a shifted 2×2×2 mesh, with the ions' part from the harmonic modes at Γ. One soft mode can dominate that part in a cell.", "known_error": "These weren't themselves checked against measurements. In 356 oxide cells both constants were a median 2% above those of a method in VASP, whose static constant erred by about 25% against measured oxides. That one was 1.6 to 1.8 times too high for five of nine films with much La or Zr, and only 0.4 to 0.6 of the four highest measured constants, those of Nb₂O₅, SrTa₂O₆, LaLuO₃ and a bismuth borate.", "electronic_dielectric_constant": 3.02, "static_dielectric_constant": 8.39, "mean_born_charges_e": {"Ge": 3.6, "Nb": 5.09, "O": -1.92, "Ti": 4.63}}, "run_times": ["r²SCAN+rVV10 relaxation, perturbation theory with a field and Allen–Feldman sums in our DFT code (101 atoms): 711 s on 16 vCPUs (AMD EPYC)."]}